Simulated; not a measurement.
{"formula": "Zr2Se", "space_group": "C2/m", "property": "relaxed structure and formation energy", "method": {"name": "r²SCAN", "program": "dft", "known_error": "On compounds other than oxides and halides in our tests, it missed measured formation enthalpies by 0.06 eV per atom and volumes by 1.6% on average. Its competing phases and elements may have used any of our builds. Put on one zero, their energies agreed within 0.13 meV per atom in nine of ten, but about one magnetic run in fifty ended in another state."}, "notes": ["A learned potential took the relaxation's first steps, and DFT finished it. No distortion of lower symmetry was looked for, except any that an order of spins or orbitals brings, so the crystal may be unstable against one.", "The hull is built from a list of measured and predicted phases of these elements, in the same method. Most of those were relaxed by a learned potential and then loosely by DFT, which in a few left the potential's cell as it was.", "In our tests the cohesive energies of 22 transition metals missed by 0.4 eV per atom on average, and a compound carries its elements' errors in proportion.", "The states at the Fermi level are averaged over about 0.1 eV.", "A label such as Zr1 counts that element's sites, in the structure's order.", "The formation energy is relative to ω-Zr (lower in r²SCAN than its usual form) and trigonal Se."], "values": {"formation_energy_eV_per_atom": -0.962, "energy_above_hull_meV_per_atom": 95, "cohesive_energy_eV_per_atom": 5.6, "band_gap_eV": 0.0, "states_at_fermi_level_per_eV_per_atom": 0.78, "unenhanced_sommerfeld_coefficient_mJ_per_K2_per_mol_of_atoms": 1.84, "density_g_per_cm3": 6.33, "volume_Å3_per_atom": 22.86, "magnetic_order": "none", "dimensions_of_bonding": 3, "is_polar": false, "nearest_neighbours_Å": {"Zr–Se": 2.76}, "neighbours": {"Zr1": "2 Se at 2.76 Å (83° apart) and 11 Zr at 3.05 to 3.64 Å", "Zr2": "5 Se (1 at 2.76, 2 at 2.77 and 2 at 2.81 Å) and 8 Zr at 3.14 to 3.64 Å", "Zr3": "2 Se at 2.93 and 2.96 Å and 11 Zr (9 at 3.03 to 3.25 and 2 at 3.64 Å)", "Zr4": "3 Se (2 at 2.77 and 1 at 2.91 Å) and 9 Zr at 3.12 to 3.64 Å", "Se1": "6 Zr (1 at 2.76, 4 at 2.77 and 1 at 2.93 Å)", "Se2": "6 Zr at 2.76 to 2.96 Å"}, "lowest_mixture_of_other_formulas": [{"formula": "Zr8Se3", "space_group": "C2/m", "share_of_atoms": 0.733, "formation_energy_eV_per_atom": -0.858, "structure_is_by_analogy": true}, {"formula": "ZrSe", "space_group": "P-6m2", "share_of_atoms": 0.267, "formation_energy_eV_per_atom": -1.554, "structure_is_from": "the Materials Project"}], "energy_above_that_mixture_meV_per_atom": 81}, "measured": ["Measured on Zr2Se (Pnnm): volume 19.91 Å³/atom (diffraction).", "Measured on Zr2Se (Pnnm): volume 19.98 Å³/atom (diffraction)."], "structure": {"cell": {"a": 15.206, "b": 3.644, "c": 9.901, "beta": 90.45}, "sites": [["Zr", "4i", 0.0857, 0, 0.0813], ["Zr", "4i", 0.2174, 0, 0.3754], ["Zr", "4i", 0.2525, 0, 0.8778], ["Zr", "4i", 0.4106, 0, 0.1779], ["Se", "4i", 0.1453, 0, 0.6305], ["Se", "4i", 0.4123, 0, 0.7094]], "relaxed_in": "r²SCAN", "before_relaxation": {"source": "a calculated one from the Alexandria database", "space_group": "C2/m", "cell": {"a": 15.207, "b": 3.637, "c": 9.948, "beta": 90.2}, "sites": [["Zr", "4i", 0.0844, 0, 0.0846], ["Zr", "4i", 0.216, 0, 0.3756], ["Zr", "4i", 0.255, 0, 0.877], ["Zr", "4i", 0.4094, 0, 0.173], ["Se", "4i", 0.1455, 0, 0.6328], ["Se", "4i", 0.415, 0, 0.7047]]}}, "notes_on_the_results": {"notes": ["Through its 2 to 5 Se, each Zr shares edges with 1 to 8 Zr, and corners with 6 to 13 Zr (Zr–Se–Zr 65 to 140°).", "The crystal lies 95 meV per atom above another structure of this formula, a measured one (COD 2107069) in space group Pnnm. That structure has a formation energy of −1.058 eV per atom and 20.3 Å³ per atom, and is listed with 36 atoms in its primitive cell. On its own mesh of k-points, that structure's gap is zero in r²SCAN.", "No lower state came from starting with parallel or opposed spins."]}, "run_times": {"relaxation_and_ground_state": ["The learned potential PET-MAD, first guess at the structure, which DFT may not use (12 atoms): 10 s on 4 vCPUs (Intel Xeon).", "r²SCAN single point, 4 runs (12 atoms): from 19 s (144 k-points, light settings) to 45 s (40 k-points, spin-polarised) on 4 vCPUs (Intel Xeon), summing to 1.8 min.", "r²SCAN single point, 17 runs: from 8 s (12 atoms, 120 k-points, spin-polarised, light settings) to 75 s (24 atoms, 72 k-points, spin-polarised, light settings) on 16 vCPUs, summing to 5.0 min.", "r²SCAN relaxation, 2 runs (12 atoms): 23 s (144 k-points, 7 steps) and 24 s (400 k-points, 6 steps) on 16 vCPUs.", "r²SCAN single point with band energies (12 atoms, 180 k-points, bands at 239 k-points): 20 s on 16 vCPUs (AMD EPYC).", "Together these used 1.8 vCPU-hours."]}}